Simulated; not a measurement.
{"formula": "AgBSe2", "space_group": "I-42d", "property": "piezoelectric response", "method": {"name": "r²SCAN, from the Berry phases and stresses of strained cells, the Born charges and the vibrations at Γ, at 0 K", "program": "dft", "known_error": "In our tests of r²SCAN on three crystals like wurtzite, d₃₃ was 2 to 20% from the measured one, and a soft crystal's coefficients, or those whose electrons' and atoms' parts largely cancel, can be much further off."}, "notes": ["The coefficients are the independent ones of one domain, in Voigt's notation, with x along a and y in the plane of a and b. e is for a held strain, and d for a free crystal.", "The remaining notes are on the crystal's structure and ground state.", "r²SCAN puts Cu's and Ag's filled d levels too high, so such a compound's gap is typically 0.6 to 1.1 eV too narrow, and can close."], "values": {"largest_longitudinal_e_C_per_m2": null, "largest_longitudinal_d_pC_per_N": null, "largest_shear_d_pC_per_N": null, "size_of_hydrostatic_d_pC_per_N": null, "largest_longitudinal_g_mV_m_per_N": null, "largest_thickness_coupling_k2_percent": null, "largest_shear_thickness_coupling_k2_percent": null, "largest_clamped_film_e31f_C_per_m2": null, "largest_harvesting_figure_GPa": null, "e_C_per_m2": null, "d_pC_per_N": null}, "structure": {"cell": {"a": 5.79, "c": 9.119}, "sites": [["Ag", "4a", 0, 0, 0], ["B", "4b", 0, 0, 0.5], ["Se", "8d", 0.3302, 0.25, 0.125]], "relaxed_in": "r²SCAN", "starting_structure": "a calculated one from the Alexandria database"}, "ground_state": {"method": "r²SCAN", "program": "dft", "energy_above_hull_meV_per_atom": 54, "magnetic_order": "none"}, "notes_on_the_results": {"notes": ["No reliable coefficients were found. With the atoms free, the lowest eigenvalue of the elastic constants, which counts a shear's constant twice, is −7.8 GPa. That rests on the vibration at 27 cm⁻¹, a small error in which would change it greatly, so the calculation can't tell whether the crystal is mechanically stable. The lowest eigenvalue belongs to the strain ε₄, with x along a and y in the plane of a and b. What the strained cells gave in r²SCAN follows. Those numbers are for a cell that is held in this shape, and don't count as results. Elastic constants, with the atoms free and no field: C₁₁ = 124, C₁₂ = 67.2, C₁₃ = 67.2, C₃₃ = 85.3, C₄₄ = −3.9 and C₆₆ = 33.8 GPa. Piezoelectric stress coefficients, with x along a and y in the plane of a and b: e₁₄ = 0.57 and e₃₆ = −0.04 C/m²."]}, "run_times": {"this_property": ["r²SCAN DFPT Γ-point phonons, permittivity and Born charges with their ground state (8 atoms, 5×5×5 k-mesh, further k-points of its own for the field's response): 32 s on 16 vCPUs (AMD EPYC).", "r²SCAN single point with Berry-phase polarisation, 5 runs (8 atoms, 5×5×5 k-mesh): 21 to 33 s each on 4 vCPUs (AMD EPYC), summing to 2.2 min.", "Together these used 17 vCPU-minutes."]}}